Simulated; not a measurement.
{"formula": "SrIrO3", "space_group": "Cmcm", "property": "Mössbauer parameters", "of": {"nucleus": "193Ir"}, "method": {"name": "r²SCAN", "program": "dft", "known_error": "These runs use the DFT code's usual PAW data, as the ground state did."}, "notes": ["The hyperfine field rests on the calculated magnetic order, leaves out its orbital and dipolar parts, which can be as large, and isn't given as a value. It has hardly been tested at this nucleus, and may be several times off.", "Spin–orbit coupling is left out, which can move the gradients at and beside Ir. In our tests it moved some heavy elements' by next to nothing, and Bi's in Bi₂Se₃ by over half.", "The gradients are those of the magnetic state, whose order, uneven filling of the orbitals or slight distortion can give a site a gradient or an asymmetry that the structure's symmetry forbids.", "The gradient at Ir depends on how its open d shell is filled, which spin–orbit coupling, left out here, can change. In our tests on four salts of Fe with nearly degenerate d orbitals, the splittings were mostly 1.6 to 3 times too large.", "The remaining notes are on the crystal's structure and ground state.", "Without a U, r²SCAN can turn an insulating oxide or halide with moments into a metal.", "The magnetic orders were compared without spin–orbit coupling, which is strong on Ir, and can change which is lowest.", "r²SCAN can give a metal moments that are too large, or that the real one lacks, and can choose the wrong order."], "structure": {"cell": {"a": 3.231, "b": 10.178, "c": 7.474}, "sites": [["Sr", "4c", 0, 0.2482, 0.25], ["Ir", "4a", 0, 0, 0], ["O", "4c", 0, 0.934, 0.25], ["O", "8f", 0, 0.3805, 0.5453]], "relaxed_in": "r²SCAN", "starting_structure": "a calculated one from the Open Quantum Materials Database"}, "values": {"sites": {"Ir": {"isomer_shift_mm_per_s": -0.85, "quadrupole_splitting_mm_per_s": 0.93, "Vzz_1e21_V_per_m2": 5.62, "asymmetry": 0.68, "Vzz_axis": "along a", "contact_hyperfine_field_T": null}}}, "ground_state": {"method": "r²SCAN", "program": "dft", "energy_above_hull_meV_per_atom": 0, "magnetic_order": "antiferromagnetic"}, "notes_on_the_results": {"notes": ["The parameters are for atoms at rest. Velocities are for the γ ray of 73 keV. The splitting has the sign of eQVzz, for the ground level's tabulated quadrupole moment Q of +751 mb (Stone, IAEA, INDC(NDS)-0833, 2021).", "At Ir the calculation gives a contact hyperfine field of size 34.2 T.", "By Löwdin's projections in the DFT code, Ir's d orbitals hold 7.05 electrons, and dxy + dx²−y² − (dxz + dyz)/2 − dz² is +0.28, with z along the axis of Vzz. These counts move charge from anions to cations, so they compare only between sites with like neighbours, and to about 0.03 electron. A positive imbalance makes Vzz more positive, but uneven p orbitals, which aren't counted, often outweigh it.", "The isomer shift is against Ir metal, from the density at the nucleus by a straight line that is fitted to the measured shifts of 7 sites. So few sites make the known error itself unsure, and five of them are complex ions, which we calculated in salts of our own choice."]}, "run_times": {"this_property": ["r²SCAN single point with electric field gradients (20 atoms, 900 k-points, spin-polarised): 1.9 min on 16 vCPUs (Intel Xeon).", "r²SCAN single point with electric field gradients on a coarser k-mesh as a check (20 atoms, 384 k-points, spin-polarised): 2.0 min on 4 vCPUs (Intel Xeon).", "r²SCAN single point (20 atoms, 384 k-points, spin-polarised): 60 s on 16 vCPUs (AMD EPYC).", "Together these used 55 vCPU-minutes."]}}